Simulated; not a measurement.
{"formula": "PrNi2Ge2", "space_group": "I4/mmm", "property": "optical response and colour of a metal", "method": {"name": "r²SCAN", "program": "our DFT code", "known_error": "In our tests on 21 metals, its reflectance near 633 nm missed the measured one by 4 percentage points in the median, but by 19 to 28 in copper, TiN and AuAl₂, and in an earlier test by 38 in VN."}, "notes": ["The spectrum is that of independent particles, without local fields or spin–orbit coupling. The free electrons' damping isn't calculated, but taken as 0.1 eV. The transitions between bands are smeared by 0.1 eV, and their lifetimes, which would smooth peaks and dips, are left out.", "A reflectance is a flat surface's at normal incidence, and the colour is that of its mirror reflection in daylight. They and ε are means over polarisations. The film is free-standing and has that mean ε, and the sunlight is AM1.5G. The sphere is far smaller than the wavelength, and a value for a range is a mean over photon energy.", "The 4f electrons of Pr are held in the core, so every transition from or to them is missing.", "The lowest plasmon is taken as the first energy at which ε₁ rises through zero with an ε₂ under 2, or under 5 if that zero is sharp. The strongest peak of energy loss can lie far higher. Over 8 eV ε₁ often grazes zero, so the plasmon can be many eV wide, and another zero could have counted. Its energy hasn't been tested against measurement.", "The remaining notes are on the crystal's structure and ground state.", "Pr is calculated as trivalent, with its 4f electrons held in the core, so their moment and levels are left out. Its PAW file is pslibrary's, regenerated with an added f projector that was set by agreement with VASP."], "values": {"unscreened_plasma_energy_of_free_electrons_eV": 4.78, "least_unscreened_plasma_energy_over_polarisations_eV": 4.37, "polarisation_of_plasmon_and_onset": "along c", "lowest_plasmon_eV": 16.01, "interband_onset_eV": null, "reflectance_percent": {"450 nm": 40, "550 nm": 37, "633 nm": 38, "650 nm": 38}, "permittivity_at_633_nm": {"ε1": 1.9, "ε2": 9.4}, "interband_ε2": {"0.5 eV": 54, "0.75 eV": 26, "1 eV": 15, "1.25 eV": 11, "1.5 eV": 10, "2 eV": 9.2, "3 eV": 9.7, "5 eV": 11}, "colour_CIELAB": {"L*": 68, "a*": 0, "b*": -2, "C*": 2}, "sunlight_absorbed_by_an_opaque_piece_percent": 47, "daylight_through_a_10_nm_film_percent": 40, "width_of_hyperbolic_range_eV": 0.0, "absorption_of_a_small_sphere_in_water_um2_per_um3": {"400 to 700 nm": 18, "700 to 1350 nm": 10}, "mean_interband_ε2_from_800_to_2500_nm": 20}, "structure": {"cell": {"a": 4.138, "c": 9.866}, "sites": [["Pr", "2a", 0, 0, 0], ["Ni", "4d", 0, 0.5, 0.25], ["Ge", "4e", 0, 0, 0.3659]], "relaxed_in": "r²SCAN", "starting_structure": "a measured one from the Crystallography Open Database"}, "ground_state": {"method": "r²SCAN", "program": "our DFT code", "energy_above_hull_meV_per_atom": 0, "magnetic_order_without_4f_moments": "none"}, "notes_on_the_results": {"notes": ["The free electrons' plasma energy is 4.78 eV (4.4 across c and 5.5 along c). The plasmon is given for light polarised along c, where the crystal conducts best. That polarisation's ε₁ first rises through zero at 1.83 eV, but with an ε₂ of 6.1 that is too damped to count as a plasmon. The lowest zero that is sharp, or has little loss, is the plasmon at 16.01 eV.", "Up to 8 eV, the mean ε₂ of the transitions between bands has local peaks of 12 at 2.6 eV and 12 at 5.2 eV. For light polarised along c, the ε₂ of the transitions between bands is already over 1 at 0.3 eV, the lowest energy that is looked at, so no onset is given. A clear window, in which it stays under 1 just above the plasmon, is looked for only where the plasmon lies under 5 eV.", "At 633 nm, depending on the polarisation, it reflects 40% across c and 33% along c, a contrast of 7 points.", "Between 0.5 and 5 eV, a small sphere of it in water absorbs with its most prominent peak at 1.72 eV, where its cross-section for each volume is 20 μm² per μm³ and ε is −3.0 + 5.6i for the polarisation that absorbs most. By 5 eV that cross-section has risen further, to 39. The sphere's plasmon needs ε₁ near −3.5 and a small ε₂.", "From 5.44 eV to 5.71 eV, ε₁ is negative for one polarisation and positive for another, and that is the widest of several such stretches. But to count as hyperbolic it has to be larger in size than ε₂ in both, and no such range is 0.05 eV wide. Within that stretch it comes nearest at 5.64 eV, where ε is 0.33 + 10i across c and −1.5 + 10i along c."]}, "run_times": {"this_property": ["Our DFT code, r²SCAN single point with independent-particle optics (5 atoms, 864 k-points, 41 empty bands): 11 min on 4 vCPUs (AMD EPYC)."]}}